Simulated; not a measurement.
{"formula": "KHS3", "space_group": "P2_1", "property": "Bader charges", "method": {"name": "r²SCAN, with Bader's analysis of the density", "program": "our DFT code", "known_error": "In our tests on over 100 crystals, our DFT code's and VASP's mean charges of an element differed by 0.01 e in the median, and by about 0.3 e at most, in perchlorates, where our DFT code's match a calculation with all the electrons."}, "notes": ["Sites are numbered by element in the order of the structure's list, and are given only where an element's atoms differ by 0.05 e or more.", "A Bader charge is not an oxidation state: in a salt it's usually smaller, and in an alloy it also counts how the atoms share the space.", "Our own script averages the atoms' charges, and gives any maximum of the density on a bond between two like atoms of a non-metal or metalloid to those atoms.", "The remaining notes are on the crystal's structure and ground state.", "The gap in r²SCAN is typically 20 to 30% too narrow, by our tests."], "values": {"mean_charges_e": {"K": 0.84, "H": 0.14, "S": -0.33}, "charges_of_unlike_sites_e": {"S1": -0.56, "S2": -0.17, "S3": -0.25}, "mean_basin_volumes_Å3": {"K": 21.8, "H": 4.7, "S": 29.7}}, "structure": {"cell": {"a": 5.098, "b": 7.624, "c": 6.24, "beta": 107.76}, "sites": [["K", "2a", 0.0319, 0, 0.3019], ["H", "2a", 0.2634, 0.089, 0.8735], ["S", "2a", 0.0777, 0.4175, 0.2179], ["S", "2a", 0.3667, 0.6099, 0.3468], ["S", "2a", 0.4826, 0.2092, 0.9036]], "relaxed_in": "r²SCAN", "starting_structure": "a calculated one from the Alexandria database"}, "ground_state": {"method": "r²SCAN", "program": "our DFT code", "energy_above_hull_meV_per_atom": 28, "magnetic_order": "none"}, "run_times": {"this_property": ["Our DFT code, r²SCAN single point with Bader charges (10 atoms, 160 k-points): 32 s on 4 vCPUs (Intel Xeon)."]}}